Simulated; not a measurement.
{"formula": "ZnIn4P4S", "space_group": "R3m", "property": "Pockels effect", "method": {"name": "r²SCAN perturbation theory for χ⁽²⁾, the Raman tensors and the Born charges, and r²SCAN+rVV10 finite displacements for the vibrations at Γ, in a clamped cell at 0 K and at low optical frequency", "program": "The DFT code, with our own scripts for combining those by Veithen, Gonze and Ghosez's formula", "known_error": "In our tests on three crystals whose gaps in r²SCAN are under 1.5 eV, CdSe's r was 0.9 times the measured one, GaAs's 1.4 times, and CuCl's had the wrong sign."}, "notes": ["r is in Voigt's notation, with x along a and z along c. Symmetry gives the entries that aren't listed, and all change sign in the inverted crystal.", "Each largest value is over all polarisations of the light and directions of the field. The field's sense, which isn't given, is the one that makes r positive, and its parts' signs follow that.", "A field E changes the refractive index n by −n³rE/2."], "caution": "The crystal's structure or ground state is in some doubt; see the notes after the results.", "values": {"largest_r_pm_per_V": 3.14, "largest_n3r_pm_per_V": 78.5, "largest_n3r_over_the_permittivity_along_the_field_pm_per_V": 6.8, "of_the_largest_r": {"light_polarised": "along c", "field": "along c", "electrons_part_pm_per_V": 3.95, "ions_part_pm_per_V": -0.81, "clamped_permittivity_along_the_field": 11.5, "vibrations_that_give_most": [{"frequency_cm-1": 294, "part_pm_per_V": -0.73, "kinetic_energy": "46% on P, 31% on S and 19% on In"}, {"frequency_cm-1": 96, "part_pm_per_V": -0.11, "kinetic_energy": "82% on In and 13% on P"}]}, "r_pm_per_V": {"r33": -3.14, "r22": 2.03, "r51": 1.29, "r13": 1.1}, "electrons_parts_pm_per_V": {"r33": -3.95, "r22": 2.3, "r51": 1.36, "r13": 1.32}, "ions_parts_pm_per_V": {"r33": 0.81, "r22": -0.27, "r51": -0.07, "r13": -0.22}, "refractive_indices_for_light_polarised": {"across c": 2.961, "along c": 2.924}}, "structure": {"cell": {"a": 4.113, "c": 50.026}, "sites": [["Zn", "3a", 0, 0, 0], ["In", "3a", 0, 0, 0.2001], ["In", "3a", 0, 0, 0.3966], ["In", "3a", 0, 0, 0.6015], ["In", "3a", 0, 0, 0.7983], ["P", "3a", 0, 0, 0.0461], ["P", "3a", 0, 0, 0.2513], ["P", "3a", 0, 0, 0.4478], ["P", "3a", 0, 0, 0.8495], ["S", "3a", 0, 0, 0.6516]], "relaxed_in": "r²SCAN+rVV10", "starting_structure": "a calculated one, made by putting other elements into a structure from the Materials Project or the Crystallography Open Database and relaxing it with the learned potential PET-OMat"}, "ground_state": {"method": "r²SCAN+rVV10", "program": "dft", "energy_above_hull_meV_per_atom": 38, "magnetic_order": "none"}, "notes_on_the_results": {"notes": ["The electrons' response keeps r²SCAN's own gap, which is about 1.0 eV on its k-mesh, though a mesh can miss the band edges. The cell is clamped, as above its acoustic resonances, so the part that a piezoelectric strain adds is left out.", "The product n³r is largest for about the same light and field as r.", "The ratio of n³r to the clamped permittivity along the field is largest for about the same light and field as r.", "The remaining notes are on the crystal's structure and ground state.", "At its size, the gap in r²SCAN+rVV10 is typically 20 to 40% too narrow, by our tests, and can be under half the real one."]}, "run_times": {"this_property": ["r²SCAN DFPT Raman tensors and χ⁽²⁾ with their ground state (10 atoms, 49 k-points, 784-point k-mesh for the density and further k-points of its own for the field's response): 15 min on 16 vCPUs (AMD EPYC).", "r²SCAN+rVV10 finite-difference Γ-point phonons with their ground state (10 atoms, 121 k-points): 70 s on 16 vCPUs (AMD EPYC).", "r²SCAN DFPT permittivity and Born charges with their ground state (10 atoms, 121 k-points, 289-point k-mesh for the density and further k-points of its own for the field's response): 49 s on 16 vCPUs (AMD EPYC).", "Together these used 4.6 vCPU-hours."]}}